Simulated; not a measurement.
{"formula": "ZnV2S4", "space_group": "Ima2", "property": "electric field gradients and quadrupole couplings", "method": {"name": "r²SCAN", "program": "dft", "known_error": "In our tests on 74 crystals, none a known magnet or with a U, 83 quadrupole couplings lay typically 10% from the measured ones, but small ones can be far off, and in four salts with nearly degenerate d orbitals Fe's Mössbauer splittings were mostly 1.6 to 3 times too large."}, "notes": ["The gradients are for atoms at rest. Vzz is the tensor's principal value of largest size. A coupling is the size of eQVzz/h, for the isotope's tabulated quadrupole moment Q (Stone, IAEA, INDC(NDS)-0833, 2021). A site's number counts its element's sites in the structure's order.", "The gradients are those of the magnetic state, whose order, uneven filling of the orbitals or slight distortion can give a site a gradient or an asymmetry that the structure's symmetry forbids. Where it makes a site's atoms differ, the largest is given. An NQR line leaves out the hyperfine field of that order, which would split it.", "The remaining notes are on the crystal's structure and ground state.", "r²SCAN can choose the wrong magnetic order, or give one to a crystal that really has none."], "caution": "Some of these results are doubtful; see the notes after them.", "structure": {"cell": {"a": 7.16, "b": 9.755, "c": 7.188}, "sites": [["Zn", "4b", 0.25, 0.1254, 0], ["V", "4a", 0, 0, 0.4874], ["V", "4b", 0.25, 0.7281, 0.204], ["S", "4b", 0.25, 0.0124, 0.7106], ["S", "4b", 0.25, 0.5171, 0.7517], ["S", "8c", 0.0207, 0.747, 0.9612]], "relaxed_in": "r²SCAN", "starting_structure": "a calculated one from the Alexandria database"}, "values": {"sites": {"Zn": {"Vzz_1e21_V_per_m2": 3.57, "asymmetry": 0.57, "isotope": "67Zn", "quadrupole_coupling_size_MHz": 10.5, "highest_NQR_line_MHz": 2.99}, "V1": {"Vzz_1e21_V_per_m2": 3.2, "asymmetry": 0.05, "Vzz_axis": "along b (towards a neighbouring S)", "isotope": "51V", "quadrupole_coupling_size_MHz": 4.02, "highest_NQR_line_MHz": 0.862}, "V2": {"Vzz_1e21_V_per_m2": -3.84, "asymmetry": 0.67, "Vzz_axis": "at 83° to its shortest bond (to S)", "isotope": "51V", "quadrupole_coupling_size_MHz": 4.83, "highest_NQR_line_MHz": 0.985}, "S1": {"Vzz_1e21_V_per_m2": -1.15, "asymmetry": 0.94, "isotope": "33S", "quadrupole_coupling_size_MHz": 1.92, "highest_NQR_line_MHz": 1.09}, "S2": {"Vzz_1e21_V_per_m2": 4.01, "asymmetry": 0.32, "isotope": "33S", "quadrupole_coupling_size_MHz": 6.73, "highest_NQR_line_MHz": 3.42}, "S3": {"Vzz_1e21_V_per_m2": 2.53, "asymmetry": 0.59, "isotope": "33S", "quadrupole_coupling_size_MHz": 4.25, "highest_NQR_line_MHz": 2.24}}}, "ground_state": {"method": "r²SCAN", "program": "dft", "energy_above_hull_meV_per_atom": 19, "magnetic_order": "ferromagnetic"}, "notes_on_the_results": {"notes": ["By Löwdin's projections, V1's d orbitals hold 3.66 electrons, and dxy + dx²−y² − (dxz + dyz)/2 − dz² is +0.24, with z along the axis of Vzz; V2's d orbitals hold 3.64 electrons, and dxy + dx²−y² − (dxz + dyz)/2 − dz² is −0.27, with z along the axis of Vzz. These counts move charge from anions to cations, so they compare only between sites with like neighbours, and to about 0.03 electron. A positive imbalance makes Vzz more positive, but uneven p orbitals, which aren't counted, often outweigh it.", "Where the asymmetry is near 1, Vzz's sign and axis say little.", "The remaining notes are on the crystal's structure and ground state.", "Without a U, the gap in r²SCAN of a compound with moments on an open d shell can be several times too narrow."]}, "run_times": {"this_property": ["r²SCAN single point with electric field gradients (14 atoms, 192 k-points, spin-polarised): 33 s on 16 vCPUs (AMD EPYC).", "r²SCAN single point (14 atoms, 192 k-points, spin-polarised): 38 s on 16 vCPUs (AMD EPYC).", "Together these used 19 vCPU-minutes."]}}